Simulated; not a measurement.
{"material": "amorphous Ta₆₈Y₁₇Hf₁₅ oxide", "family": "amorphous high-κ oxides", "design": {"base": "Ta", "second": "Hf", "second_percent": 15, "third": "Y", "third_percent": 17, "fourth": null, "fourth_percent": 0, "nitrogen": 0}, "nominal_atomic_percent": {"Hf": 4.61, "O": 69.28, "Ta": 20.89, "Y": 5.22}, "method": "One cell of this glass, which learned potentials quenched from the melt and DFT then relaxed. One cell's values scatter about the glass's. Springs kept the hot anions from pairing. So fast a quench leaves more disorder than a real glass has, and the composition may really crystallise or unmix. VASP then calculated the cells in r²SCAN+rVV10 at one k-point, without spin. A cell counts as relaxed if no force is over 0.15 eV/Å. A learned potential proposes how the ions follow a strain or a field, and directions in which it slides are pinned. That can leave one cell's modulus a fifth too high. The moduli are Voigt's averages, an upper bound. Neighbours are counted within 1.32 times the cation's usual distance to its three nearest anions, and their means are over the cations. The mean bond length averages each kind of bond's median. The formation energy is from the elements' crystals and molecules, whose runs had their own cutoff and k-meshes, with no correction. The electrons' responses are plain r²SCAN's. The spectrum is of independent electrons on a finer mesh, with the empty bands raised by HSE06's shift. Tauc's line is fitted where α is 30,000 to 200,000 per cm, and no gap is given where it ends well below the cells' lowest transitions. The index is at 633 nm, from ε∞ in a finite field, with that spectrum's dispersion.", "check_against_measurements": {"summary": "Against measurements on dense films and bulk glasses of oxides and oxynitrides, this method's mean error, and its root-mean-square error in a change, were: density 1% low and 5% (45 cases); Young's modulus 18% low and 21% (29 cases); index 1% high and 3% (34 cases); dielectric constant κ 3% low and 37% (76 cases); Tauc gap 13% low and 23% (31 cases, and 1 with no value). Over amorphous materials of all sorts, they were 1% high and 2% for 50 bond lengths, and 1% high and 13% for 53 coordination numbers. No formation energy or thermal conductivity was compared.", "properties": {"density": {"bar": "met", "least_change_taken_as_resolved": "12%"}, "Young's modulus": {"bar": "missed, with an error in a change of 21% (23% among films), against a bar of 11% and 64% for predicting no change", "least_change_taken_as_resolved": "26%"}, "refractive index": {"bar": "missed, with an error in a change of 4.1% among films, against a bar of 3.5% and 19% for predicting no change", "least_change_taken_as_resolved": "7%"}, "dielectric constant κ": {"bar": "missed, with an error in a change of 37% (45% among films), against a bar of 15% and 90% for predicting no change", "least_change_taken_as_resolved": "57%"}, "Tauc gap": {"bar": "missed, with an error in a change of 23%, against a bar of 9% and 39% for predicting no change", "least_change_taken_as_resolved": "26%"}, "mean bond length": {"bar": "missed, with an error in a change of 2.7% among films, against a bar of 2% and 22% for predicting no change", "least_change_taken_as_resolved": "4%"}, "mean coordination number": {"bar": "missed, with an error in a change of 13% (15% among films), against a bar of 10% and 69% for predicting no change", "least_change_taken_as_resolved": "17%"}}}, "atoms_in_the_cell": {"Hf": 5, "O": 70, "Ta": 21, "Y": 5}, "density_g_per_cm3": 7.821, "youngs_modulus_gpa": 95.117, "mean_coordination": 6.065, "mean_bond_length_angstrom": 2.058, "formation_energy_ev_per_atom": -3.278, "static_dielectric_constant": 18.909, "refractive_index": 2.092, "tauc_gap_ev": 4.849, "bulk_modulus_gpa": 63.409, "shear_modulus_gpa": 38.047, "electronic_dielectric_constant": 4.218, "hse06_gap_between_levels_at_gamma_ev": 4.884, "failures": [], "structure_from_the_learned_potential": {"cubic_cell_side_angstrom": 11.045, "positions_angstrom": {"Hf": [[10.756, 2.355, 4.753], [0.146, 5.669, 0.077], [10.026, 1.924, 8.431], [4.277, 9.879, 8.035], [1.003, 9.559, 8.183]], "O": [[7.919, 9.803, 10.249], [8.638, 2.132, 9.936], [4.884, 8.642, 4.005], [4.2, 0.66, 2.442], [10.752, 7.799, 2.813], [2.891, 3.399, 1.186], [7.869, 7.038, 8.999], [6.259, 2.711, 3.456], [9.781, 0.947, 1.172], [9.164, 3.614, 4.346], [0.836, 4.173, 4.611], [2.47, 8.235, 8.791], [6.492, 7.932, 6.014], [6.232, 0.099, 5.458], [9.284, 4.717, 10.848], [1.333, 5.037, 7.05], [2.068, 9.335, 4.177], [7.294, 8.017, 3.18], [8.842, 5.806, 2.778], [4.139, 5.867, 8.5], [8.69, 4.416, 7.995], [0.694, 10.119, 2.045], [3.055, 9.413, 1.489], [0.807, 5.505, 2.138], [8.911, 9.531, 1.713], [3.879, 8.42, 6.499], [0.09, 9.077, 6.465], [1.826, 2.019, 8.167], [10.15, 2.961, 6.618], [3.422, 3.398, 6.396], [4.561, 0.864, 7.405], [5.644, 9.545, 0.982], [9.668, 7.086, 0.332], [1.444, 1.382, 5.43], [8.46, 0.753, 7.381], [8.28, 3.174, 1.683], [7.199, 5.111, 4.872], [7.256, 7.189, 0.782], [0.271, 3.588, 0.724], [10.815, 0.148, 7.813], [5.486, 8.118, 8.497], [6.216, 5.194, 7.282], [2.176, 0.772, 0.505], [3.846, 10.347, 9.856], [3.886, 1.143, 4.86], [7.166, 2.623, 6.04], [8.813, 9.166, 7.666], [0.886, 2.15, 2.965], [6.702, 10.773, 3.126], [4.226, 7.01, 0.053], [0.041, 1.517, 10.185], [3.989, 3.378, 9.522], [3.03, 7.222, 2.865], [2.458, 10.58, 7.328], [5.683, 0.993, 0.258], [1.425, 7.432, 0.365], [4.11, 6.102, 5.601], [10.995, 3.686, 9.071], [8.52, 9.431, 5.094], [6.322, 10.398, 8.044], [10.826, 6.414, 9.093], [3.111, 4.296, 3.738], [6.469, 4.877, 10.293], [10.009, 0.532, 4.948], [9.744, 5.673, 6.122], [1.699, 6.687, 5.043], [0.407, 9.83, 10.133], [6.104, 5.377, 2.33], [1.945, 5.213, 10.224], [6.319, 2.545, 8.443]], "Ta": [[9.569, 2.73, 0.397], [5.46, 4.157, 8.88], [8.293, 4.179, 6.115], [7.404, 8.941, 8.776], [6.601, 1.167, 7.144], [4.347, 10.825, 0.575], [3.009, 6.724, 9.823], [5.307, 6.846, 6.971], [7.955, 6.059, 10.545], [1.652, 8.323, 2.003], [3.139, 7.957, 4.75], [5.471, 1.099, 3.82], [0.429, 0.067, 0.406], [2.543, 4.831, 5.516], [9.719, 10.318, 6.328], [7.42, 4.413, 3.075], [8.965, 7.77, 1.999], [6.766, 9.238, 4.484], [2.825, 1.558, 6.734], [10.644, 5.092, 7.835], [1.745, 3.842, 2.475]], "Y": [[5.249, 7.5, 1.946], [7.532, 11.028, 0.958], [2.211, 0.38, 3.414], [1.969, 2.866, 10.227], [10.664, 5.969, 4.142]]}}, "structure_relaxed_by_dft": {"cubic_cell_side_angstrom": 10.993, "positions_angstrom": {"Hf": [[10.668, 2.359, 4.693], [0.149, 5.639, 0.051], [10.102, 1.896, 8.343], [4.258, 9.83, 8.014], [0.978, 9.445, 8.172]], "O": [[7.918, 9.818, 10.209], [8.647, 2.104, 9.795], [4.869, 8.599, 4.011], [4.155, 0.633, 2.492], [10.715, 7.765, 2.79], [2.916, 3.371, 1.171], [7.83, 6.974, 8.95], [6.199, 2.734, 3.409], [9.73, 0.982, 1.188], [9.082, 3.605, 4.294], [0.824, 4.134, 4.559], [2.53, 8.228, 8.763], [6.479, 7.897, 6.016], [6.179, 0.044, 5.462], [9.23, 4.718, 10.8], [1.293, 4.959, 7.003], [2.055, 9.253, 4.166], [7.274, 8.03, 3.143], [8.789, 5.797, 2.723], [4.126, 5.836, 8.475], [8.617, 4.46, 7.946], [0.728, 10.041, 2.064], [3.075, 9.324, 1.477], [0.86, 5.511, 2.107], [8.929, 9.541, 1.654], [3.867, 8.355, 6.496], [0.115, 8.973, 6.427], [1.609, 2.03, 8.083], [10.073, 2.967, 6.571], [3.418, 3.375, 6.452], [4.54, 0.878, 7.409], [5.629, 9.553, 0.978], [9.621, 7.064, 0.307], [1.425, 1.418, 5.406], [8.471, 0.735, 7.282], [8.213, 3.153, 1.621], [7.119, 5.103, 4.811], [7.216, 7.257, 0.749], [0.279, 3.591, 0.737], [10.798, 0.085, 7.787], [5.476, 8.081, 8.497], [6.182, 5.122, 7.22], [2.169, 0.738, 0.516], [3.834, 10.34, 9.82], [3.852, 1.13, 4.906], [7.09, 2.578, 5.964], [8.807, 9.113, 7.65], [0.869, 2.121, 2.921], [6.67, 10.763, 3.131], [4.249, 6.945, 0.067], [0.06, 1.516, 10.172], [3.939, 3.27, 9.391], [3.044, 7.143, 2.867], [2.427, 10.532, 7.329], [5.629, 1.071, 0.3], [1.464, 7.385, 0.323], [4.094, 6.053, 5.58], [10.884, 3.728, 9.087], [8.505, 9.361, 5.06], [6.311, 10.35, 8.037], [10.846, 6.46, 9.013], [3.123, 4.188, 3.752], [6.386, 4.849, 10.263], [10.017, 0.497, 4.88], [9.673, 5.656, 6.061], [1.685, 6.613, 5.024], [0.37, 9.765, 10.113], [6.081, 5.378, 2.231], [1.952, 5.154, 10.172], [6.343, 2.539, 8.421]], "Ta": [[9.534, 2.742, 0.319], [5.405, 4.132, 8.83], [8.187, 4.175, 6.078], [7.397, 8.896, 8.769], [6.587, 1.15, 7.151], [4.302, 10.826, 0.595], [2.98, 6.709, 9.83], [5.283, 6.811, 6.969], [7.873, 6.035, 10.521], [1.665, 8.245, 2.012], [3.136, 7.877, 4.743], [5.434, 1.119, 3.845], [0.388, 0.048, 0.452], [2.54, 4.777, 5.501], [9.702, 10.244, 6.279], [7.367, 4.386, 3.004], [8.925, 7.775, 1.969], [6.727, 9.219, 4.493], [2.776, 1.537, 6.747], [10.556, 5.106, 7.786], [1.752, 3.814, 2.451]], "Y": [[5.239, 7.518, 1.935], [7.489, 0.049, 0.971], [2.174, 0.37, 3.458], [1.958, 2.835, 10.183], [10.6, 5.926, 4.096]]}}, "run_times": ["melt and quench on the learned potential PET-MAD-S 1.6 (with VASP's single points, to correct its pressure), 5 runs (97 to 101 atoms): 7,321 to 9,645 s each on 4 vCPUs (AMD EPYC).", "r²SCAN+rVV10 relaxation in VASP, 6 runs (97 to 101 atoms): 320 to 2,287 s each on 16 vCPUs (AMD EPYC, Intel Xeon).", "r²SCAN response to a field in VASP, 4 runs (97 to 101 atoms): 1,251 to 3,174 s each on 16 vCPUs (AMD EPYC, Intel Xeon).", "r²SCAN+rVV10 force constants in VASP, 4 runs (97 to 101 atoms): 502 to 925 s each on 16 vCPUs (AMD EPYC, Intel Xeon).", "r²SCAN+rVV10 elastic constants in VASP, 5 runs (98 to 101 atoms): 857 to 1,322 s each on 16 vCPUs (AMD EPYC, Intel Xeon).", "HSE06 levels in VASP, 4 runs (97 to 101 atoms): 207 to 482 s each on 16 vCPUs (AMD EPYC).", "r²SCAN optical spectrum in VASP, 4 runs (97 to 101 atoms): 630 to 1,176 s each on 16 vCPUs (AMD EPYC, Intel Xeon).", "r²SCAN+rVV10 elastic constants in VASP, with no result: 1,196 s on 16 vCPUs (AMD EPYC).", "melt and quench on the learned potential PET-MAD-S 1.6 (101 atoms): 5,703 s on 4 vCPUs (Intel Xeon)."]}